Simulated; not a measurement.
{"formula": "Ba(O2)2", "space_group": "C2/c", "property": "pair of antisites", "of": {"defect": "Ba and O on each other's sites", "charge": 0}, "method": {"name": "r²SCAN supercell, relaxed in a fixed cell", "program": "dft", "known_error": "It wasn't checked against measurement; in our tests larger cells changed it by up to 0.52 eV, and may change it by more where the two atoms aren't neighbours or leave their sites."}, "notes": ["An element's sites are numbered in the order in which the structure lists them.", "The remaining notes are on the crystal's structure and ground state.", "r²SCAN can give a metal moments that are too large, or that the real one lacks, and can choose the wrong order."], "caution": "The crystal's structure or ground state is in some doubt; see the notes after the results.", "structure": {"cell": {"a": 5.113, "b": 8.391, "c": 6.74, "beta": 91.89}, "sites": [["Ba", "4e", 0, 0.149, 0.25], ["O", "8f", 0.0636, 0.1685, 0.6617], ["O", "8f", 0.0909, 0.4586, 0.0419]], "relaxed_in": "r²SCAN", "starting_structure": "a calculated one from the Alexandria database"}, "values": {"energy_to_exchange_two_nearby_atoms_eV": null}, "ground_state": {"method": "r²SCAN", "program": "dft", "energy_above_hull_meV_per_atom": 58, "magnetic_order": "ferromagnetic", "kind_of_order_is_decided_in_this_method": false}, "notes_on_the_results": {"notes": ["Its energy isn't settled. The crystal itself has a lower form, into which the defect lets it relax. With both atoms back on their own sites, the supercell of 80 atoms relaxes to 4 meV per atom under the crystal, or 0.34 eV in all. There O has moved furthest, by 0.98 Å, and to within 0.1 Å the space group is P1. In a metal, so small a gain may come from the sampling of k-points. In a supercell of 80 atoms that repeats every 10.8 Å, the calculation gave 2.52 eV for the exchange of Ba–O2 (2.95 Å). The swap is set against the supercell relaxed without it, which lies 0.34 eV under the undistorted crystal. A lone swap's energy in this crystal may be very different, so nothing here counts as a value. A learned potential (PET-OMat) finds the crystal itself ready to distort, as DFT does, so DFT started from the undistorted crystal. Other minima weren't looked for, and one may be lower. Ba–O2 (3.00 Å), Ba–O1 (2.79 Å), Ba–O1 (2.75 Å), Ba–O2 (3.06 Å) and Ba–O1 (3.33 Å) don't count, since on relaxing one of the two atoms goes back to its own site. But the exchange of Ba–O2 (3.00 Å) then leaves another defect, with an atom of O 1.3 Å from the nearest O site. That takes only about 1.2 eV, on the relaxation's k-points and with no further check, so the crystal may disorder more easily than its swap suggests.", "The remaining notes are on the crystal's structure and ground state.", "The magnetic order is undecided, since the lowest states are too close to rank with confidence.", "The crystal's O₂ or O₃ groups have unpaired electrons, which r²SCAN spreads into a band. The superoxides of K, Rb and Cs are really insulators (Kováčik et al., 2012, arXiv:1206.1423), and this crystal may well be one too."]}, "run_times": {"this_property": ["The learned potential PET-OMat, relaxations of a supercell with an antisite pair, 2 runs (80 atoms): 2.0 min (1 defect position) and 2.6 min (5 defect positions) on 16 vCPUs (AMD EPYC).", "r²SCAN relaxation in a fixed cell, 7 runs (80 atoms, 16 k-points, spin-polarised): from 6.4 min (16 steps) to 19 min (59 steps) on 16 vCPUs (AMD EPYC), summing to 83 min.", "r²SCAN single point, 3 runs (spin-polarised): from 18 s (10 atoms, 1,152 k-points) to 12 min (80 atoms, 144 k-points) on 16 vCPUs (AMD EPYC), summing to 24 min.", "r²SCAN single point (10 atoms, 128 k-points, spin-polarised): 18 s on 4 vCPUs (AMD EPYC).", "Together these used 30 vCPU-hours.", "Its runs, timed or not, include those on the perfect crystal."]}}